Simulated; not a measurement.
{"formula": "Rb6MoP4", "space_group": "P6_3mc", "property": "band gap", "method": {"name": "HSE06, without phonons or spin–orbit coupling, but for the values that name the coupling", "program": "dft", "known_error": "In our tests on 150 semiconductors to which it gave 1 to 4 eV, HSE06 missed the measured gap by 0.3 eV on average, and was up to about 1 eV too narrow in ionic ones."}, "notes": ["HSE06's band edges were sought on its k-mesh, at points where the ground state's bands lie at or near their edges, and where its own levels pointed to a narrower gap. So a place that symmetry doesn't fix is usually taken from those bands, and is only rough.", "Coordinates of k are in the reciprocal axes of the conventional cell."], "structure": {"cell": {"a": 10.326, "c": 8.26}, "sites": [["Rb", "6c", 0.1457, 0.8543, 0], ["Rb", "6c", 0.4666, 0.5334, 0.3121], ["Mo", "2b", "1/3", "2/3", 0.7065], ["P", "2b", "1/3", "2/3", 0.9853], ["P", "6c", 0.2098, 0.7902, 0.6179]], "relaxed_in": "r²SCAN+rVV10", "starting_structure": "a calculated one from the Alexandria database"}, "values": {"band_gap_eV": 1.13, "gap_type": "indirect", "valence_top_at": "Γ", "conduction_bottom_at": "K", "least_direct_gap_eV": 1.35, "least_direct_gap_at": "near k = (0.22, 0.22, 0)", "band_gap_with_spin_orbit_eV": 1.13}, "ground_state": {"method": "r²SCAN+rVV10", "program": "dft", "energy_above_hull_meV_per_atom": 0, "band_gap_eV": 0.67, "magnetic_order": "none"}, "notes_on_the_results": {"notes": ["Spin–orbit coupling doesn't change the gap in r²SCAN on this structure, and so is taken not to change HSE06's."]}, "run_times": {"this_property": ["HSE06 single point with band energies (22 atoms, 3×3×3 k-mesh, bands at 5 k-points): 64 s on 32 vCPUs (Intel Xeon).", "r²SCAN single point, 2 runs (22 atoms): 20 s (3×3×3 k-mesh) and 28 s (80 k-points) on 4 vCPUs (AMD EPYC).", "r²SCAN single point with band energies, 2 runs (22 atoms, 36 k-points): 12 s (bands at 18 k-points) and 18 s (bands at 47 k-points) on 16 vCPUs (AMD EPYC).", "r²SCAN+SOC single point with band energies (22 atoms, 36 k-points, with a search for the band edges over many further k-points): 93 s on 16 vCPUs (AMD EPYC).", "Together these used 70 vCPU-minutes.", "Of these, the runs added for a study of the band edges with spin–orbit coupling (methods run: r²SCAN, r²SCAN+SOC) used 36 vCPU-minutes.", "A calculation may also rest on runs that weren't added for it."]}}